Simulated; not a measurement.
{"formula": "Gd3WB7", "space_group": "Cmcm", "property": "Bader charges", "method": {"name": "r²SCAN, with Bader's analysis of the density", "program": "our DFT code", "known_error": "In our tests on over 100 crystals, our DFT code's and VASP's mean charges of an element differed by 0.01 e in the median, and by about 0.3 e at most, in perchlorates, where our DFT code's match a calculation with all the electrons."}, "notes": ["Sites are numbered by element in the order of the structure's list, and are given only where an element's atoms differ by 0.05 e or more.", "A Bader charge is not an oxidation state: in a salt it's usually smaller, and in an alloy it also counts how the atoms share the space.", "Our own script averages the atoms' charges, and gives any maximum of the density on a bond between two like atoms of a non-metal or metalloid to those atoms.", "Electrons between the atoms, as in an electride, count as an atom's unless the density has a maximum there.", "The values leave out spin–orbit coupling.", "The remaining notes are on the crystal's structure and ground state.", "r²SCAN can choose the wrong magnetic order in a metal."], "structure": {"cell": {"a": 3.479, "b": 16.181, "c": 9.542}, "sites": [["Gd", "4c", 0, 0.2453, 0.25], ["Gd", "8f", 0, 0.1063, 0.5625], ["W", "4c", 0, 0.0551, 0.25], ["B", "4c", 0, 0.4603, 0.25], ["B", "8f", 0, 0.273, 0.532], ["B", "8f", 0, 0.3648, 0.6469], ["B", "8f", 0, 0.4785, 0.5929]], "relaxed_in": "r²SCAN", "starting_structure": "a calculated one from the Materials Project"}, "values": {"mean_charges_e": {"Gd": 1.47, "W": 0.89, "B": -0.76}, "charges_of_unlike_sites_e": {"B1": -1.04, "B2": -0.76, "B3": -0.69, "B4": -0.67}, "mean_basin_volumes_Å3": {"Gd": 15.8, "W": 13.8, "B": 10.5}}, "ground_state": {"method": "r²SCAN", "program": "our DFT code", "energy_above_hull_meV_per_atom": 10, "magnetic_order": "antiferromagnetic"}, "run_times": {"this_property": ["Our DFT code, r²SCAN single point with Bader charges (44 atoms, 216 k-points, spin-polarised): 2.4 min on 16 vCPUs (AMD EPYC)."]}}